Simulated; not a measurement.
{"formula": "Ba4Zr3TiO12", "space_group": "I4mm", "property": "Raman spectrum", "method": {"name": "harmonic modes at Γ, from force constants, Born charges and Raman tensors by perturbation theory in r²SCAN, with Placzek's formula for a powder's areas at 532 nm and 300 K, off resonance", "program": "The DFT code, with our own scripts for the modes, their symmetries and their areas", "known_error": "In our tests on 40 insulators, half of 110 measured Raman lines were met within 1.4%, and nine in ten within 7%; none of those crystals had an imaginary mode at Γ."}, "notes": ["Strongest means of largest area. Widths aren't calculated, and a narrow line may stand taller.", "A mode whose frequency is imaginary or zero has no Raman strength.", "Only a few kinds of bond are examined in naming a mode's motion, so it may also stretch others.", "Polar modes are given at their transverse frequencies, with only the Raman area that is scattered within about 15 cm⁻¹ of those. Their longitudinal and oblique waves scatter at other frequencies, and are left out of the lines, the total and the shares.", "A negative frequency is an imaginary one.", "The remaining notes are on the crystal's structure and ground state.", "In a wide-gap oxide of Ti, V, Nb, Ta, Mo or W, the gap in r²SCAN is typically 0 to 15% below the measured edge of absorption, by our tests."], "caution": "Some of these results are doubtful; see the notes after them.", "values": {"lines_allowed_by_symmetry": 38, "strongest_line_cm-1": null, "strongest_line_percent_of_area": null, "strongest_line_efficiency_1e-9_per_cm_per_sr": null, "total_efficiency_1e-9_per_cm_per_sr": null, "lines": [{"frequency_cm-1": -68, "symmetry": "E", "area_percent_of_strongest": null, "kinetic_energy_and_motion": "O 43%, Zr 28%, Ti 25%"}, {"frequency_cm-1": 76, "symmetry": "B2", "area_percent_of_strongest": null, "kinetic_energy_and_motion": "Ba 100%"}, {"frequency_cm-1": 79, "symmetry": "A1", "area_percent_of_strongest": null, "kinetic_energy_and_motion": "Ba 89%"}, {"frequency_cm-1": 80, "symmetry": "E", "area_percent_of_strongest": null, "kinetic_energy_and_motion": "Ba 88%"}, {"frequency_cm-1": 94, "symmetry": "B2", "area_percent_of_strongest": null, "kinetic_energy_and_motion": "Ba 100%"}, {"frequency_cm-1": 98, "symmetry": "E", "area_percent_of_strongest": null, "kinetic_energy_and_motion": "Ba 91%"}, {"frequency_cm-1": 98, "symmetry": "B1", "area_percent_of_strongest": null, "kinetic_energy_and_motion": "Ba 94%"}, {"frequency_cm-1": 113, "symmetry": "A1", "area_percent_of_strongest": null, "kinetic_energy_and_motion": "O 48%, Zr 25%, Ba 24%"}, {"frequency_cm-1": 118, "symmetry": "E", "area_percent_of_strongest": null, "kinetic_energy_and_motion": "O 97%"}, {"frequency_cm-1": 131, "symmetry": "E", "area_percent_of_strongest": null, "kinetic_energy_and_motion": "Ba 46%, O 22%, Zr 20%"}, {"frequency_cm-1": 140, "symmetry": "A1", "area_percent_of_strongest": null, "kinetic_energy_and_motion": "Zr 46%, Ti 28%, Ba 23%"}, {"frequency_cm-1": 178, "symmetry": "E", "area_percent_of_strongest": null, "kinetic_energy_and_motion": "Zr 71%, O 26%"}, {"frequency_cm-1": 183, "symmetry": "A1", "area_percent_of_strongest": null, "kinetic_energy_and_motion": "Zr 53%, O 38%"}, {"frequency_cm-1": 210, "symmetry": "B1", "area_percent_of_strongest": null, "kinetic_energy_and_motion": "O 92%"}, {"frequency_cm-1": 211, "symmetry": "E", "area_percent_of_strongest": null, "kinetic_energy_and_motion": "O 92%"}, {"frequency_cm-1": 221, "symmetry": "A1", "area_percent_of_strongest": null, "kinetic_energy_and_motion": "O 60%, Zr 25%"}, {"frequency_cm-1": 225, "symmetry": "E", "area_percent_of_strongest": null, "kinetic_energy_and_motion": "O 66%, Zr 19%"}, {"frequency_cm-1": 240, "symmetry": "B1", "area_percent_of_strongest": null, "kinetic_energy_and_motion": "O 78%, Zr 21%"}, {"frequency_cm-1": 241, "symmetry": "E", "area_percent_of_strongest": null, "kinetic_energy_and_motion": "O 79%, Zr 20%"}, {"frequency_cm-1": 285, "symmetry": "E", "area_percent_of_strongest": null, "kinetic_energy_and_motion": "O 100%"}, {"frequency_cm-1": 305, "symmetry": "E", "area_percent_of_strongest": null, "kinetic_energy_and_motion": "O 100%"}, {"frequency_cm-1": 306, "symmetry": "B2", "area_percent_of_strongest": null, "kinetic_energy_and_motion": "O 100%"}, {"frequency_cm-1": 358, "symmetry": "A1", "area_percent_of_strongest": null, "kinetic_energy_and_motion": "O 54%, Ti 31%; stretches Ti–O"}, {"frequency_cm-1": 361, "symmetry": "B1", "area_percent_of_strongest": null, "kinetic_energy_and_motion": "Zr 65%, O 30%"}, {"frequency_cm-1": 363, "symmetry": "E", "area_percent_of_strongest": null, "kinetic_energy_and_motion": "Zr 50%, O 38%"}, {"frequency_cm-1": 363, "symmetry": "E", "area_percent_of_strongest": null, "kinetic_energy_and_motion": "O 46%, Zr 33%, Ti 16%"}, {"frequency_cm-1": 423, "symmetry": "E", "area_percent_of_strongest": null, "kinetic_energy_and_motion": "O 91%"}, {"frequency_cm-1": 427, "symmetry": "B2", "area_percent_of_strongest": null, "kinetic_energy_and_motion": "O 100%"}, {"frequency_cm-1": 431, "symmetry": "A1", "area_percent_of_strongest": null, "kinetic_energy_and_motion": "O 96%"}, {"frequency_cm-1": 431, "symmetry": "E", "area_percent_of_strongest": null, "kinetic_energy_and_motion": "O 83%"}, {"frequency_cm-1": 457, "symmetry": "B1", "area_percent_of_strongest": null, "kinetic_energy_and_motion": "O 100%; stretches Ti–O"}, {"frequency_cm-1": 498, "symmetry": "A1", "area_percent_of_strongest": null, "kinetic_energy_and_motion": "O 84%; stretches Ti–O"}, {"frequency_cm-1": 514, "symmetry": "A1", "area_percent_of_strongest": null, "kinetic_energy_and_motion": "O 97%"}, {"frequency_cm-1": 520, "symmetry": "E", "area_percent_of_strongest": null, "kinetic_energy_and_motion": "O 97%"}, {"frequency_cm-1": 584, "symmetry": "B1", "area_percent_of_strongest": null, "kinetic_energy_and_motion": "O 100%"}, {"frequency_cm-1": 714, "symmetry": "A1", "area_percent_of_strongest": null, "kinetic_energy_and_motion": "O 99%; stretches Ti–O"}, {"frequency_cm-1": 787, "symmetry": "B1", "area_percent_of_strongest": null, "kinetic_energy_and_motion": "O 100%"}, {"frequency_cm-1": 792, "symmetry": "A1", "area_percent_of_strongest": null, "kinetic_energy_and_motion": "O 100%"}], "optical_modes_by_where_symmetry_allows_them": {"Raman": "7B1 + 4B2", "Raman and infrared": "11A1 + 16E", "neither Raman nor infrared": "3A2"}, "mean_electronic_permittivity": 4.77}, "structure": {"cell": {"a": 8.302, "c": 8.323}, "sites": [["Ba", "8c", 0.2495, 0.2495, 0], ["Zr", "2a", 0, 0, 0.2465], ["Zr", "4b", 0, 0.5, 0.2521], ["Ti", "2a", 0, 0, 0.7446], ["O", "2a", 0, 0, -0.0012], ["O", "2a", 0, 0, 0.5141], ["O", "4b", 0, 0.5, 0.0032], ["O", "8d", 0.2421, 0, 0.7533], ["O", "8d", 0.25, 0, 0.2558]], "relaxed_in": "r²SCAN", "starting_structure": "an ordered model of a disordered alloy, made by putting other elements into a structure from the Materials Project or the Crystallography Open Database and relaxing it with the learned potential PET-OMat"}, "ground_state": {"method": "r²SCAN", "program": "dft", "energy_above_hull_meV_per_atom": 10, "magnetic_order": "none"}, "notes_on_the_results": {"notes": ["By the unsettled areas, the line of largest area above 50 cm⁻¹, at 140 cm⁻¹ and of symmetry A1, has an efficiency of 176 × 10⁻⁹ per cm and steradian, and 25% of the area of all the transverse lines above 50 cm⁻¹. Together, they have 714 × 10⁻⁹ per cm and steradian.", "The line at 113 cm⁻¹ is 84% as strong as the strongest, so a small error could make them change places.", "No strongest line or area counts as a value, since the structure is unstable as calculated.", "In the vibration at 140 cm⁻¹, with the largest move of an atom taken as 0.1 Å, the first-order changes of length include −0.09 to +0.09 Å for Ti–O (1.92 to 2.11 Å long, and changing most at 2.11), −0.08 to +0.08 Å for Zr–O (2.06 to 2.23 Å long, and changing most at 2.06) and −0.03 to +0.03 Å for Ba–O (2.91 to 2.97 Å long, and changing most at 2.97).", "An imaginary frequency means that in r²SCAN the crystal would distort along that vibration. Moving the atoms along the vibration at 68i cm⁻¹ would lower the space group to Cm, or further, depending on how its components are combined.", "Its harmonic spectrum, by frozen waves, has a mode of 66i cm⁻¹ at Γ, so the crystal may distort at 0 K, and all of this is for the undistorted structure."]}, "run_times": {"this_property": ["r²SCAN DFPT Γ-point phonons, permittivity and Born charges with their ground state (20 atoms, 32 k-points, further k-points of its own for the field's response): 47 s on 16 vCPUs (AMD EPYC).", "r²SCAN DFPT Raman tensors and χ⁽²⁾ with their ground state (20 atoms, 3×3×3 k-mesh, further k-points of its own for the field's response): 2.2 min on 16 vCPUs (AMD EPYC).", "Together these used 47 vCPU-minutes."]}}